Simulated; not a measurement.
{"fragment": "CH3CCH", "formula": "C3H4", "face": "RuAl(110)", "about": "Part of a network of reactions for the thermal atomic layer deposition of RuAl on itself. The slab was cut from the crystal at rev-vdW-DF2's lattice (a = 2.993 Å), and is 6.3 Å thick, with its lowest 50% of atoms held and Al and Ru outermost. In rev-vdW-DF2 its surface energy is 42% above that of the lowest face that was tried, (100), at chemical potentials midway between those of the film's equilibria with its two neighbouring solids. In rev-vdW-DF2's tests of this slab with Cl, CO and an adatom, a finer k-mesh than the energies' moved an energy of adsorption by up to 0.007 eV (0.4%), a wider cell (where the site was the same) by 0.01 eV (0.6%), and more held layers by 0.05 eV (2.7%), where the percentages are of those energies' mean size. The clean slab has no moment in rev-vdW-DF2, but r²SCAN+rVV10 has a magnetic state that is 1 meV an atom lower, which isn't used.", "method": "Plane-wave PAW DFT. rev-vdW-DF2 made the structures and vibrations, from starts that learned potentials proposed, and r²SCAN+rVV10, optB88-vdW and RPBE are single points on those structures. optB88-vdW is close kin to rev-vdW-DF2, so their agreement shows little, and RPBE has no dispersion, so it binds large fragments too weakly. A star marks what is adsorbed. Each fragment is alone in its cell on a clean face, where a film that grows is crowded and rough. Energies are electronic, with no zero-point energy unless they say so. The slab is Al32Ru32, with its lowest 32 atoms held, in a cell of 1.01 nm² by 22.5 Å, with a dipole correction. Its k-mesh is 2×2 shifted for structures and 3×3 for energies, which are extrapolated from a Gaussian smearing of 0.2 eV. Each energy had a search for lower electronic states. rev-vdW-DF2's also tested for a magnet, and the other methods have spin only where it found one. Free molecules and solids were relaxed in rev-vdW-DF2 too, in cells and meshes of their own, and each method has one cutoff for them and the slab. Atoms count as bonded within 1.22 times the sum of their covalent radii plus 0.1 Å, and hollows of different stacking aren't told apart. Wavenumbers are with the slab held still, so by the reduced mass the stretch of a bond to one of its atoms is too low, by up to about half where that atom is much the lighter.", "search": "The learned potential PET-MAD relaxed 112 starts, which were made by docking it at random sites. It then tried 64 changes to the lowest. Another learned potential relaxed 144 more starts. DFT relaxed 2 of the proposed structures.", "known_errors": ["Against 9 binding energies of H, O and small molecules on Ru, Rh and Ir, derived from measurements, the mean absolute error was 0.33 eV (29% of the mean size) in rev-vdW-DF2, 0.49 (43%) in r²SCAN+rVV10, 0.33 (29%) in optB88-vdW and 0.29 (25%) in RPBE. In rev-vdW-DF2, all of them were too strong. RPBE's error is mostly that of NH₃ and two alkanes, which it binds too weakly or not at all. In rev-vdW-DF2, 7 differences between them of over 0.2 eV (0.61 on average) were 25% off, and 100% had the right sign. So rev-vdW-DF2 missed our pass mark (0.2 eV and 25%, with differences under 50% off and 85% right in sign). Trends between faces are barely tested. No measured case had a halogen, a precursor or a large ligand, or was on Mo or a compound.", "A random 75 early fragments were searched again, about three times as hard and from another seed. In rev-vdW-DF2 that found a state over 0.1 eV lower (3% of a mean formation energy) in 6 of them, by at most 0.8 eV. The larger ones among them had had about 50 to 65 starts on PET-MAD, where later ones have 112."], "first_starts_that_became_something_else_on_PET-MAD": {"CH3CC* + H*": 1}, "adsorption_energy_eV": {"reaction": "CH3CCH(g) → CH3CCH*", "rev-vdW-DF2": -3.05, "r²SCAN+rVV10": -3.35, "optB88-vdW": -2.9, "RPBE": -2.11, "range": "1.24 eV, 43% of their mean size (0.45 eV without RPBE)", "signs": "agree"}, "formation_energy_eV": {"reaction": "3 CH4(g) → CH3CCH* + 4 H2(g)", "rev-vdW-DF2": 1.79, "r²SCAN+rVV10": 1.96, "optB88-vdW": 1.86, "RPBE": 2.86, "range": "1.07 eV, 51% of their mean size (0.17 eV without RPBE)", "signs": "agree"}, "desorption": {"about": "Whole, by detailed balance with an ideal gas, assuming that every collision sticks with no barrier, on 15 sites a nm². It may react sooner. The adsorbate's atoms vibrate harmonically on a rigid slab, with imaginary modes and those under 50 cm⁻¹ raised to that, which understates the entropy of what is loosely bound.", "°C": [200, 300, 400], "rev-vdW-DF2_zero_point_change_on_adsorbing_eV": 0.06, "free_energy_of_adsorption_at_10_Pa_eV": {"rev-vdW-DF2": [-1.72, -1.45, -1.18], "r²SCAN+rVV10": [-2.02, -1.75, -1.49], "optB88-vdW": [-1.58, -1.31, -1.04], "RPBE": [-0.78, -0.51, -0.24]}, "log10_rate_constant_per_s": {"rev-vdW-DF2": [-14.2, -8.7, -4.8], "r²SCAN+rVV10": [-17.5, -11.4, -7.1], "optB88-vdW": [-12.7, -7.4, -3.7], "RPBE": [-4.2, -0.4, 2.2], "range": [13.3, 11.0, 9.3], "range_without_RPBE": [4.8, 4.0, 3.4]}}, "in_rev-vdW-DF2": {"bonded": "C to 1 Al and 2 Ru (×2)", "bonds_to_the_slab_Å": {"C1–Al(s)": [2.1], "C1–Ru(s)": [2.16, 2.16], "C3–Al(s)": [2.14], "C3–Ru(s)": [2.18, 2.18]}, "own_bonds_Å": {"C1–H2": 1.1, "C1–C3": 1.4, "C3–C4": 1.52, "C4–H5": 1.1, "C4–H6": 1.1, "C4–H7": 1.1}, "bader_charge_e": -1.2, "bader_charges_e": {"C1": -0.72, "H2": 0.07, "C3": -0.63, "C4": 0.03, "H5": 0.0, "H6": 0.02, "H7": 0.02}, "work_function_eV": {"clean": 4.91, "with_it": 4.47}, "d_band_centre_of_the_bonded_atoms_when_clean_eV": -0.83, "largest_move_of_a_slab_atom_Å": 0.13, "wavenumbers_cm-1": "126 155 164 272 352 379 393 544 774 903 973 976 1088 1322 1349 1421 1424 2914 2982 2990 2991", "poses_and_their_eV_above_it_on_the_structures_mesh": [["C to 1 Al and 2 Ru (×2)", 0.0], ["C to 2 Al and 1 Ru (×2)", 0.45]], "structure_Å": "C1 0.00 0.00 1.44; H2 -0.50 0.36 2.35; C3 1.14 -0.81 1.49; C4 1.78 -1.26 2.80; H5 2.68 -1.87 2.64; H6 2.07 -0.38 3.39; H7 1.05 -1.85 3.37; Al(s) -1.20 0.85 -0.05; Ru(s) 1.47 0.84 0.10; Ru(s) -0.30 -1.66 0.10; Al(s) 2.34 -1.66 -0.05"}, "run_times": ["a search for a fragment's poses with the learned potential PET-MAD (71 atoms): 344 s on 16 vCPUs (AMD EPYC).", "relaxations with a learned potential, and not DFT (71 atoms): 19 s on one shared H100.", "rev-vdW-DF2 relaxation of a slab, 3 runs (64 to 71 atoms): 22 to 64 s each on 16 vCPUs (AMD EPYC).", "rev-vdW-DF2 single point on a slab, with a search for lower electronic states, 3 runs (64 to 71 atoms): 40 to 566 s each on 16 vCPUs (Intel Xeon).", "r²SCAN+rVV10 single point on a slab, with a search for lower electronic states, 2 runs (64 to 71 atoms): 60 to 182 s each on 16 vCPUs (AMD EPYC).", "optB88-vdW single point on a slab, with a search for lower electronic states, 2 runs (64 to 71 atoms): 61 to 62 s each on 16 vCPUs (Intel Xeon).", "RPBE single point on a slab, with a search for lower electronic states, 2 runs (64 to 71 atoms): 22 to 41 s each on 16 vCPUs (Intel Xeon).", "rev-vdW-DF2 force constants of an adsorbate by finite differences in the DFT code, 2 runs (71 atoms): 216 to 606 s each on 16 vCPUs (AMD EPYC, Intel Xeon)."]}